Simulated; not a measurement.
{"formula": "CaY2SnN", "space_group": "P4/mmm", "property": "relaxed structure and formation energy", "method": {"name": "r²SCAN", "program": "dft", "known_error": "On compounds other than oxides and halides in our tests, it missed measured formation enthalpies by 0.06 eV per atom and volumes by 1.6% on average. Its competing phases and elements may have used any of our builds. Put on one zero, their energies agreed within 0.13 meV per atom in nine of ten, but about one magnetic run in fifty ended in another state."}, "notes": ["A learned potential took the relaxation's first steps, and DFT finished it. No distortion of lower symmetry was looked for, except any that an order of spins or orbitals brings, so the crystal may be unstable against one.", "The values with spin–orbit coupling rest on a further run, with no atom moved. All the others leave it out.", "The hull is built from a list of measured and predicted phases of these elements, in the same method. Most of those were relaxed by a learned potential and then loosely by DFT, which in a few left the potential's cell as it was.", "In our tests the cohesive energies of 22 transition metals missed by 0.4 eV per atom on average, and a compound carries its elements' errors in proportion.", "The states at the Fermi level are averaged over about 0.1 eV.", "Our list of phases has no other structure of this formula, so none was compared."], "values": {"formation_energy_eV_per_atom": -1.193, "energy_above_hull_meV_per_atom": 52, "cohesive_energy_eV_per_atom": 4.87, "band_gap_eV": 0.0, "states_at_fermi_level_per_eV_per_atom": 0.39, "unenhanced_sommerfeld_coefficient_mJ_per_K2_per_mol_of_atoms": 0.92, "density_g_per_cm3": 5.24, "volume_Å3_per_atom": 22.23, "magnetic_order": "none", "formation_energy_with_spin_orbit_eV_per_atom": -1.193, "band_gap_with_spin_orbit_eV": 0.0, "states_at_fermi_level_with_spin_orbit_per_eV_per_atom": 0.39, "dimensions_of_bonding": 3, "is_polar": false, "nearest_neighbours_Å": {"Y–N": 2.4, "Ca–N": 2.42, "Ca–Sn": 3.39}, "neighbours": {"Ca": "2 N at 2.42 Å (180° apart), 4 Sn at 3.39 Å and 8 Y at 3.41 Å", "Y": "2 N at 2.40 Å (180° apart), 4 Y at 3.39 Å, 4 Ca at 3.41 Å and 4 Sn at 3.41 Å", "Sn": "4 Ca at 3.39 Å and 8 Y at 3.41 Å [cuboctahedron]", "N": "4 Y at 2.40 Å and 2 Ca at 2.42 Å [NY₄Ca₂ octahedron]"}, "lowest_mixture_of_other_formulas": [{"formula": "YN", "space_group": "Fm-3m", "share_of_atoms": 0.4, "formation_energy_eV_per_atom": -1.959, "structure_is_from": "the Materials Project"}, {"formula": "Y5Sn3", "space_group": "P6_3/mcm", "share_of_atoms": 0.32, "formation_energy_eV_per_atom": -0.866, "structure_is_from": "the Materials Project"}, {"formula": "Ca2Sn", "space_group": "Pnma", "share_of_atoms": 0.24, "formation_energy_eV_per_atom": -0.766, "structure_is_from": "the Materials Project"}, {"formula": "Ca", "share_of_atoms": 0.04}], "energy_above_that_mixture_meV_per_atom": 52}, "structure": {"cell": {"a": 4.79, "c": 4.842}, "sites": [["Ca", "1a", 0, 0, 0], ["Y", "2e", 0, 0.5, 0.5], ["Sn", "1c", 0.5, 0.5, 0], ["N", "1b", 0, 0, 0.5]], "relaxed_in": "r²SCAN", "before_relaxation": {"source": "a calculated one from the Alexandria database", "space_group": "P4/mmm", "cell": {"a": 4.813, "c": 4.864}, "sites": [["Ca", "1a", 0, 0, 0], ["Y", "2e", 0, 0.5, 0.5], ["Sn", "1c", 0.5, 0.5, 0], ["N", "1b", 0, 0, 0.5]]}}, "notes_on_the_results": {"notes": ["The formation energy is relative to fcc Ca, hcp Y (ferromagnetic in r²SCAN, unlike the real metal; the moments lower that metal by about 40 meV per Y atom), grey Sn and N₂ molecules.", "No lower state came from starting with parallel or opposed spins."]}, "run_times": {"relaxation_and_ground_state": ["The learned potential PET-MAD, first guess at the structure, which DFT may not use (5 atoms): 12 s on 4 vCPUs (AMD EPYC).", "r²SCAN single point, 11 runs: from 7 s (5 atoms, 288 k-points, spin-polarised, light settings) to 15 s (10 atoms, 144 k-points, spin-polarised, light settings) on 4 vCPUs, summing to 2.1 min.", "r²SCAN relaxation (5 atoms, 320 k-points, 4 steps): 12 s on 4 vCPUs (Intel Xeon).", "r²SCAN single point with band energies (5 atoms, 392 k-points, bands at 193 k-points): 14 s on 4 vCPUs (AMD EPYC).", "r²SCAN single point with density of states (5 atoms, 216 k-points, 1,728-point k-mesh for the density of states): 18 s on 4 vCPUs (AMD EPYC).", "r²SCAN+SOC single point with density of states (5 atoms, 216 k-points, 1,728-point k-mesh for the density of states): 16 s on 16 vCPUs (AMD EPYC).", "Together these used 17 vCPU-minutes."]}}